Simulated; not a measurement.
{"series": "Wet etching by water, with 3 further water molecules: Ge–OGe(OH)₃, with OH or F on the centre", "what_changes": "the number of F groups on the centre", "about": "These values are gathered from the members' own records, and the series may have further members that aren't given here. A pair of members is compared in the methods that have both. The methods disagree on it if two put it in opposite orders, each by more than any stated margin, and it's otherwise too close to tell if one is within that margin. Signs are counted likewise. A percentage is null where the mean size is within the margin. Agreement between methods doesn't show that they're right.", "quantities": [{"quantity": "the free-energy barrier at 25 °C, in kJ/mol, as the largest rise from the separate reactants, their complex or an intermediate", "methods_and_checks": ["Each cluster is a free molecule, whose name gives the bond that breaks after a dash, or as atoms 1 and 2 of its SMILES, and one step's rate isn't a film's etch rate. The functionals' values are def2-TZVPD single points by PySCF 2.15.1, in SMD water unless another continuum is named, on B3LYP-D4's structures, which a learned potential proposed, and with B3LYP-D4's vibrations. Any CCSD(T) is Psi4 1.11's DLPNO, with MP2's correction to the basis limit and ωB97M-V's solvation. The separate reactants are the cluster alone, and the etchant with its waters, each at 1 mol/L but for water, which is pure. Every method's barrier is along the path whose top is the lowest found by ωB97M-V, though it may start from a minimum beside that path, and every method's highest free energy is on that same path, which needn't be the lowest by the other methods. These calculations missed their check against measurements. ωB97M-V's barriers are 13 kJ/mol (17%) off on average for molecules in water, and order 49 of 53 clearly different pairs rightly, but its differences are about as far off as the measured ones are large. Against films' etch rates it's 27 kJ/mol (30%) off for Si, Ge and their compounds, and 44 (54%) too low for metals' oxides. It orders only 24 of 35 clear pairs of films rightly, and wrongly makes nitride faster than silica in dilute HF, and Ge slower than Si in H₂O₂."], "members": [{"member": "Ge(OH)₃–OGe(OH)₃", "note": "Associative.", "ωB97M-V": 49.2, "PBE0-D3(BJ)": 49.1, "r²SCAN-D4": 38.4, "LC-ωPBE-D3(BJ)": 52.1, "ωB97M-V in C-PCM": 51.4}, {"member": "Ge(OH)₂F–OGe(OH)₃", "note": "Associative.", "ωB97M-V": 19.4, "PBE0-D3(BJ)": 21.6, "r²SCAN-D4": 20.5, "LC-ωPBE-D3(BJ)": 23.0, "ωB97M-V in C-PCM": 18.3}, {"member": "Ge(OH)F₂–OGe(OH)₃", "note": "Associative.", "ωB97M-V": 22.1, "PBE0-D3(BJ)": 28.8, "r²SCAN-D4": 26.5, "LC-ωPBE-D3(BJ)": 24.1, "ωB97M-V in C-PCM": 24.2}], "agreement": {"margin": 4.0, "all methods": {"on_each_member's_sign": {"agree": 3, "disagree": 0}, "on_each_pair's_order": {"agree": 2, "disagree": 0, "too_close_to_tell": 1}}, "PBE0-D3(BJ) against ωB97M-V": {"on_each_member's_sign": {"agree": 3, "disagree": 0}, "on_each_pair's_order": {"agree": 2, "disagree": 0, "too_close_to_tell": 1}, "mean_difference": 2.93, "mean_absolute_difference_as_percent_of_the_mean_size": 9.9, "mean_absolute_difference_in_changes_between_members_as_percent_of_their_mean_size": 22.8}, "r²SCAN-D4 against ωB97M-V": {"on_each_member's_sign": {"agree": 3, "disagree": 0}, "on_each_pair's_order": {"agree": 2, "disagree": 0, "too_close_to_tell": 1}, "mean_difference": -1.77, "mean_absolute_difference_as_percent_of_the_mean_size": 18.0, "mean_absolute_difference_in_changes_between_members_as_percent_of_their_mean_size": 51.0}, "LC-ωPBE-D3(BJ) against ωB97M-V": {"on_each_member's_sign": {"agree": 3, "disagree": 0}, "on_each_pair's_order": {"agree": 2, "disagree": 0, "too_close_to_tell": 1}, "mean_difference": 2.83, "mean_absolute_difference_as_percent_of_the_mean_size": 9.4, "mean_absolute_difference_in_changes_between_members_as_percent_of_their_mean_size": 5.4}, "ωB97M-V in C-PCM against ωB97M-V": {"on_each_member's_sign": {"agree": 3, "disagree": 0}, "on_each_pair's_order": {"agree": 2, "disagree": 0, "too_close_to_tell": 1}, "mean_difference": 1.07, "mean_absolute_difference_as_percent_of_the_mean_size": 6.0, "mean_absolute_difference_in_changes_between_members_as_percent_of_their_mean_size": 11.1}}}, {"quantity": "the path's highest free energy above the separate reactants at 25 °C, in kJ/mol", "methods_and_checks": ["Each cluster is a free molecule, whose name gives the bond that breaks after a dash, or as atoms 1 and 2 of its SMILES, and one step's rate isn't a film's etch rate. The functionals' values are def2-TZVPD single points by PySCF 2.15.1, in SMD water unless another continuum is named, on B3LYP-D4's structures, which a learned potential proposed, and with B3LYP-D4's vibrations. Any CCSD(T) is Psi4 1.11's DLPNO, with MP2's correction to the basis limit and ωB97M-V's solvation. The separate reactants are the cluster alone, and the etchant with its waters, each at 1 mol/L but for water, which is pure. Every method's barrier is along the path whose top is the lowest found by ωB97M-V, though it may start from a minimum beside that path, and every method's highest free energy is on that same path, which needn't be the lowest by the other methods. These calculations missed their check against measurements. ωB97M-V's barriers are 13 kJ/mol (17%) off on average for molecules in water, and order 49 of 53 clearly different pairs rightly, but its differences are about as far off as the measured ones are large. Against films' etch rates it's 27 kJ/mol (30%) off for Si, Ge and their compounds, and 44 (54%) too low for metals' oxides. It orders only 24 of 35 clear pairs of films rightly, and wrongly makes nitride faster than silica in dilute HF, and Ge slower than Si in H₂O₂."], "members": [{"member": "Ge(OH)₃–OGe(OH)₃", "ωB97M-V": 49.2, "PBE0-D3(BJ)": 44.8, "r²SCAN-D4": 31.0, "LC-ωPBE-D3(BJ)": 52.1, "ωB97M-V in C-PCM": 51.4}, {"member": "Ge(OH)₂F–OGe(OH)₃", "ωB97M-V": 19.4, "PBE0-D3(BJ)": 16.7, "r²SCAN-D4": 12.1, "LC-ωPBE-D3(BJ)": 23.0, "ωB97M-V in C-PCM": 18.3}, {"member": "Ge(OH)F₂–OGe(OH)₃", "ωB97M-V": 11.4, "PBE0-D3(BJ)": 13.0, "r²SCAN-D4": 4.0, "LC-ωPBE-D3(BJ)": 14.7, "ωB97M-V in C-PCM": 10.4}], "agreement": {"margin": 4.0, "all methods": {"on_each_member's_sign": {"agree": 2, "disagree": 0, "too_close_to_tell": 1}, "on_each_pair's_order": {"agree": 2, "disagree": 0, "too_close_to_tell": 1}}, "PBE0-D3(BJ) against ωB97M-V": {"on_each_member's_sign": {"agree": 3, "disagree": 0}, "on_each_pair's_order": {"agree": 2, "disagree": 0, "too_close_to_tell": 1}, "mean_difference": -1.83, "mean_absolute_difference_as_percent_of_the_mean_size": 10.9, "mean_absolute_difference_in_changes_between_members_as_percent_of_their_mean_size": 15.9}, "r²SCAN-D4 against ωB97M-V": {"on_each_member's_sign": {"agree": 2, "disagree": 0, "too_close_to_tell": 1}, "on_each_pair's_order": {"agree": 3, "disagree": 0}, "mean_difference": -11.0, "mean_absolute_difference_as_percent_of_the_mean_size": 41.1, "mean_absolute_difference_in_changes_between_members_as_percent_of_their_mean_size": 28.8}, "LC-ωPBE-D3(BJ) against ωB97M-V": {"on_each_member's_sign": {"agree": 3, "disagree": 0}, "on_each_pair's_order": {"agree": 3, "disagree": 0}, "mean_difference": 3.27, "mean_absolute_difference_as_percent_of_the_mean_size": 12.2, "mean_absolute_difference_in_changes_between_members_as_percent_of_their_mean_size": 1.9}, "ωB97M-V in C-PCM against ωB97M-V": {"on_each_member's_sign": {"agree": 3, "disagree": 0}, "on_each_pair's_order": {"agree": 3, "disagree": 0}, "mean_difference": 0.0333, "mean_absolute_difference_as_percent_of_the_mean_size": 5.4, "mean_absolute_difference_in_changes_between_members_as_percent_of_their_mean_size": 8.7}}}, {"quantity": "the free energy of the whole reaction with the neutral reagent, between separate molecules with no explicit water at 25 °C, in kJ/mol", "methods_and_checks": ["Each cluster is a free molecule, whose name gives the bond that breaks after a dash, or as atoms 1 and 2 of its SMILES, and one step's rate isn't a film's etch rate. The functionals' values are def2-TZVPD single points by PySCF 2.15.1, in SMD water unless another continuum is named, on B3LYP-D4's structures, which a learned potential proposed, and with B3LYP-D4's vibrations. Any CCSD(T) is Psi4 1.11's DLPNO, with MP2's correction to the basis limit and ωB97M-V's solvation. The separate reactants are the cluster alone, and the etchant with its waters, each at 1 mol/L but for water, which is pure.", "Against eight measured equilibria, ωB97M-V's net reactions are 28 kJ/mol (109%) too favourable for the four in which HF replaces a borate's OH, and 6 (47%) off on average for the rest."], "members": [{"member": "Ge(OH)₃–OGe(OH)₃", "ωB97M-V": -7.4, "PBE0-D3(BJ)": -7.2, "r²SCAN-D4": -7.9, "LC-ωPBE-D3(BJ)": -6.9, "CCSD(T)": -6.5, "ωB97M-V in C-PCM": -3.5}, {"member": "Ge(OH)₂F–OGe(OH)₃", "ωB97M-V": -7.9, "PBE0-D3(BJ)": -8.0, "r²SCAN-D4": -8.4, "LC-ωPBE-D3(BJ)": -7.7, "CCSD(T)": -7.2, "ωB97M-V in C-PCM": -3.8}, {"member": "Ge(OH)F₂–OGe(OH)₃", "ωB97M-V": -7.5, "PBE0-D3(BJ)": -7.4, "r²SCAN-D4": -7.8, "LC-ωPBE-D3(BJ)": -7.5, "CCSD(T)": -6.0, "ωB97M-V in C-PCM": -3.8}], "agreement": {"margin": 4.0, "all methods": {"on_each_member's_sign": {"agree": 0, "disagree": 0, "too_close_to_tell": 3}, "on_each_pair's_order": {"agree": 0, "disagree": 0, "too_close_to_tell": 3}}, "PBE0-D3(BJ) against ωB97M-V": {"on_each_member's_sign": {"agree": 3, "disagree": 0}, "on_each_pair's_order": {"agree": 0, "disagree": 0, "too_close_to_tell": 3}, "mean_difference": 0.0667, "mean_absolute_difference_as_percent_of_the_mean_size": 1.8, "mean_absolute_difference_in_changes_between_members_as_percent_of_their_mean_size": null}, "r²SCAN-D4 against ωB97M-V": {"on_each_member's_sign": {"agree": 3, "disagree": 0}, "on_each_pair's_order": {"agree": 0, "disagree": 0, "too_close_to_tell": 3}, "mean_difference": -0.433, "mean_absolute_difference_as_percent_of_the_mean_size": 5.7, "mean_absolute_difference_in_changes_between_members_as_percent_of_their_mean_size": null}, "LC-ωPBE-D3(BJ) against ωB97M-V": {"on_each_member's_sign": {"agree": 3, "disagree": 0}, "on_each_pair's_order": {"agree": 0, "disagree": 0, "too_close_to_tell": 3}, "mean_difference": 0.233, "mean_absolute_difference_as_percent_of_the_mean_size": 3.1, "mean_absolute_difference_in_changes_between_members_as_percent_of_their_mean_size": null}, "CCSD(T) against ωB97M-V": {"on_each_member's_sign": {"agree": 3, "disagree": 0}, "on_each_pair's_order": {"agree": 0, "disagree": 0, "too_close_to_tell": 3}, "mean_difference": 1.03, "mean_absolute_difference_as_percent_of_the_mean_size": 13.6, "mean_absolute_difference_in_changes_between_members_as_percent_of_their_mean_size": null}, "ωB97M-V in C-PCM against ωB97M-V": {"on_each_member's_sign": {"agree": 0, "disagree": 0, "too_close_to_tell": 3}, "on_each_pair's_order": {"agree": 0, "disagree": 0, "too_close_to_tell": 3}, "mean_difference": 3.9, "mean_absolute_difference_as_percent_of_the_mean_size": 51.3, "mean_absolute_difference_in_changes_between_members_as_percent_of_their_mean_size": null}}}]}